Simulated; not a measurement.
{"formula": "NiIr2", "space_group": "Cmcm", "property": "magnetocrystalline anisotropy and orbital moments", "method": {"name": "r²SCAN with spin–orbit coupling, in the projected form, by second variation, summed by tetrahedra, without the spins' canting", "program": "dft", "known_error": "On 20 ferromagnetic metals in our tests, given their measured structures and orders, it had the measured easy direction for 16 and the anisotropy constant within a factor of two for 10, but another order can reverse its sign. r²SCAN has no unique form for spins that can tilt. On 60 random magnets with small cells, in the DFT code but with smearing, older PAW data and coarser k-meshes, the spin–orbit part in its multicollinear form, which we trust less, differed from the projected form's by a median of 21%, and had the other sign for 6."}, "notes": ["With so heavy an element, second variation can be a third off a self-consistent result.", "The anisotropy is for 0 K, and includes the dipolar energy. We haven't tested the orbital moments against measurements."], "caution": "The crystal's structure or ground state is in some doubt; see the notes after the results.", "values": {"anisotropy_constant_MJ_per_m3": 0.045, "anisotropy_energy_meV_per_magnetic_atom": 0.011, "hard_axis": "c", "direction_is_clear_of_the_k_point_error": false, "orbital_moments_μB": {"spins along b": {"Ni": -0.007, "Ir": 0.023}, "spins along a": {"Ni": 0.005, "Ir": 0.016}}}, "structure": {"cell": {"a": 7.895, "b": 4.563, "c": 4.359}, "sites": [["Ni", "4c", 0, 0.1717, 0.25], ["Ir", "8g", 0.1635, 0.6745, 0.25]], "relaxed_in": "r²SCAN", "starting_structure": "a calculated one from the Alexandria database"}, "ground_state": {"method": "r²SCAN", "program": "dft", "energy_above_hull_meV_per_atom": 71, "magnetic_order": "antiferromagnetic", "kind_of_order_is_decided_in_this_method": false}, "notes_on_the_results": {"notes": ["In the calculated order, spins are parallel out to 4.36 Å, and opposed in 4/5 of the Ni–Ni pairs at 4.56 Å and in all at 5.93 Å. The real crystal's pattern can be another.", "Spin–orbit coupling is added to the collinear state by second variation. In r²SCAN the spin moments within atomic spheres are Ni ±0.38, Ir ±0.13 μB.", "The easiest direction comes out as b. Spins along a cost 0.011 meV per magnetic atom more, and along c, the hardest, 0.495. The barrier between the first two is K = 0.045 MJ/m³, to within about 0.210 from the k-points and how they are summed. K is too near its error, so which direction is easier isn't settled.", "In meV per magnetic atom, the energy along a less that along b is made of −0.095 from spin–orbit coupling in second variation with smearing, +0.103 from removing the smearing and +0.003 from the dipolar fields between the atoms (without a sample's shape). Half the change in each element's spin–orbit energy is Ni +0.070, Ir −0.177. That splits what two elements cause together equally between them, and would add up to the first part if second order were exact. The shares leave out what removing the smearing adds, so they are at best a rough guide to which element causes the anisotropy.", "Orbital moments are means over a site's atoms, projected on orthogonalised (Löwdin) atomic orbitals, in second variation, and positive where parallel to the atom's spin.", "The dipolar part is summed over the spin density of the run without spin–orbit coupling. It leaves out each atom's field on itself, taking an atom to be all the points that lie nearest to it.", "In its projected form, r²SCAN sees the spin density only along the direction that is being tested, so a tilt of the spins away from that direction has no exchange field. Symmetry lets the spins cant when they lie along some of these directions. The projected form leaves out the energy of that canting, which can exceed the whole anisotropy, and reverse its sign.", "The finest k-mesh has 6,912 points. The directions' energies are summed on it by tetrahedra, which have no smearing but converge more slowly with the k-mesh. The density, the spin and orbital moments and the elements' shares have a Gaussian smearing of 0.1 eV. The PAW data and the cutoff, of 627 eV, are the defaults of the DFT code.", "The remaining notes are on the crystal's structure and ground state.", "Another structure of this formula, one from Alexandria in space group Immm, lies 64 meV per atom below the crystal.", "The magnetic order is undecided, since the lowest states are too close to rank with confidence. Only some starts reach its moments, and DFT often gives such a metal moments that the real one lacks, so this one's may not be real.", "Spin–orbit coupling takes the ground state's largest spin moment from 0.38 to 0.17 μB."]}, "run_times": {"this_property": ["r²SCAN single point (12 atoms, 256 k-points, spin-polarised): 19 s on 8 vCPUs (Intel Xeon).", "NumPy and SciPy, dipolar sum over the spin density: 3 s on 8 vCPUs (Intel Xeon).", "r²SCAN single point with force-theorem magnetic anisotropy, continued from the converged state, 2 runs (12 atoms, 256 k-points, spin-polarised): 4.2 min (2,048-point k-mesh for the non-self-consistent bands) and 9.9 min (6,912-point k-mesh for the non-self-consistent bands) on 8 vCPUs (Intel Xeon).", "Together these used 1.9 vCPU-hours."]}}